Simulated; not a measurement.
{"formula": "ZnGa2O4", "space_group": "Fd-3m", "property": "the elastic constants, and the bulk, shear and Young's moduli", "method": {"name": "small strains, starting from the crystal as relaxed in RPBE", "program": "our DFT code", "run_in": "RPBE", "as_run": ["Our DFT code strained the relaxed crystal, in RPBE."], "in_general": "The cell is strained slightly along each independent direction, its atoms are relaxed, and the elastic constants are read from the stresses, in the ground state's own method and magnetic order. The moduli are Hill's means for a dense polycrystal at 0 K. They say how a perfect crystal gives at first, and nothing of when it yields or breaks. Our DFT code, VASP or ABINIT gives the forces and stresses, and our own scripts fit the constants to them. Outside our DFT code they also relax the atoms, and they correct VASP's stress for its cutoff."}, "notes": ["Our DFT code strained the relaxed crystal, in RPBE."], "structure": {"origin_choice": 2, "cell": {"a": 8.528}, "sites": [["Zn", "8a", 0.125, 0.125, 0.125], ["Ga", "16d", 0.5, 0.5, 0.5], ["O", "32e", 0.2618, 0.2618, 0.2618]], "relaxed_in": "RPBE", "starting_structure": "a calculated one from the Materials Project"}, "values": {"bulk_modulus_in_GPa": 155, "shear_modulus_in_GPa": 74, "Young's_modulus_in_GPa": 191}, "notes_on_the_results": {"notes": ["Elastic constants in GPa (atoms relaxed under strains of about 1%): C₁₁ = 216, C₁₂ = 125, C₄₄ = 102.", "A polycrystal, by Hill's mean: bulk modulus 155 GPa, shear modulus 73.8 GPa, Young's modulus 191 GPa, Poisson's ratio 0.29."]}, "run_times": {"this_calculation": ["Our DFT code, RPBE relaxation in a fixed cell for the elastic constants, 2 runs (14 atoms, 5×5×5 k-mesh, 5 steps): 22 to 23 s each on 4 vCPUs (Intel Xeon)."]}}